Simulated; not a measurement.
{"series": "XPS shifts: perfect cells of amorphous Ga–Zn oxide (Ga:Zn = 1:5)", "what_changes": "the cell, or the atom", "about": "These values are gathered from the members' own records, and the series may have further members that aren't given here. A pair of members is compared in the methods that have both. The methods disagree on it if two put it in opposite orders, each by more than any stated margin, and it's otherwise too close to tell if one is within that margin. Signs are counted likewise. A percentage is null where the mean size is within the margin. Agreement between methods doesn't show that they're right.", "quantities": [{"quantity": "the binding energy of O 1s less Ga 2p's, less the same in crystalline β-Ga₂O₃, in eV", "methods_and_checks": ["Plane-wave PAW DFT in VASP 6.6.1, with the potentials In_d, Ga_d_GW, Zn, O and H, at 450 eV, in a periodic amorphous cell of about 72 metal atoms, made self-consistent at the one k-point (¼, ¼, ¼). Each run begins with a rough one in PBEsol, which in a charged cell gives a BRMIX warning, as it starts from neutral atoms. Every run is a single point at a structure that r²SCAN relaxed in our DFT code, in a cell that a learned potential had quenched. r²SCAN and LAK are meta-GGAs, and HSE06 is a screened hybrid. A shift is a core electron's binding energy, as XPS sees it, less its element's mean in the perfect cell. An initial-state shift has no hole, and is that of the depth of r²SCAN's 1s level, for the metals too. A shift with the hole comes from the cost in total energy of taking an electron from one atom's O 1s, In 3d, Ga 2p or Zn 2p shell and out of the cell, while the valence electrons relax, without spin, and the atoms and the other core electrons are held. That cost less the 1s level's depth is set against its mean over eight O, or two atoms of that metal, drawn at random from the perfect cell, and the difference is added to the initial-state shift. So a cell's drawn atoms of one element have the same mean shift in every method, and the methods' agreement on the metals is partly by construction. The crystals were relaxed in r²SCAN in VASP, and then run likewise. In, Ga and Zn count as bonded to O within 2.65, 2.35 and 2.5 Å, and to H within 2.45, 2.2 and 2.25, and H to O within 1.3. An initial-state shift can have the wrong sign beside a defect: in our first 450 or so defects, r²SCAN's hole added 0.4 to 1.0 eV at a hydroxyl, and took 0.3 to 1.0 eV from a metal with trapped electrons, 0.2 ± 0.1 from a hydride's metal and 0.1 ± 0.2 from an O beside a vacancy. Beside a charged defect that was alone, with no free carriers, the shifts would be roughly 0.2 eV higher for each positive charge and lower for each negative one, which can be 100% of them, and that isn't added. The few drawn atoms leave the zero of the shifts with a hole unsure by about 0.04 eV, or 8% of a shift of 0.5 eV. In five defects' cells, a cutoff of 600 eV or four k-points moved r²SCAN's shifts by at most 0.01 eV, or 2% of their mean size. Between gases, such shifts were within about 5% of those of PySCF with all electrons, though each metal had only two or three gases. No larger cell was tried, and no second code has repeated a film. Against hydroxyls' measured O 1s shifts in eight crystalline hydroxides and oxyhydroxides, r²SCAN's were 14% (0.16 eV) off on average, mostly too small, which passes our bar of 25%. LAK's and HSE06's were 12% off. In amorphous InGaZnO₄, ZnGa₂O₄ and ZnAl₂O₄, seven separations of O 1s from a metal's line, less the same in that metal's own oxide, were 92% (0.23 eV) off in r²SCAN, which misses that bar, though the sources themselves scatter by 0.1 to 0.3 eV. The shifts of metal–metal bonds in GaSe and InSe had the right sign and were 33% too small, but are too few for a test. No shift at a vacancy or a hydride was checked."], "members": [{"member": "cell 1", "r²SCAN": -0.06, "LAK": -0.02, "HSE06": -0.06}, {"member": "cell 2", "r²SCAN": -0.2, "LAK": -0.17, "HSE06": -0.22}, {"member": "cell 3", "r²SCAN": -0.2, "LAK": -0.19, "HSE06": -0.24}, {"member": "cell 4", "r²SCAN": -0.17, "LAK": -0.16, "HSE06": -0.21}, {"member": "cell 5", "r²SCAN": -0.14, "LAK": -0.13, "HSE06": -0.18}, {"member": "cell 6", "r²SCAN": -0.22, "LAK": -0.2, "HSE06": -0.25}, {"member": "cell 7", "r²SCAN": -0.28, "LAK": -0.31, "HSE06": -0.35}], "agreement": {"margin": 0.05, "all methods": {"on_each_member's_sign": {"agree": 6, "disagree": 0, "too_close_to_tell": 1}, "on_each_pair's_order": {"agree": 13, "disagree": 0, "too_close_to_tell": 8}}, "LAK against r²SCAN": {"on_each_member's_sign": {"agree": 6, "disagree": 0, "too_close_to_tell": 1}, "on_each_pair's_order": {"agree": 13, "disagree": 0, "too_close_to_tell": 8}, "mean_difference": 0.0129, "mean_absolute_difference_as_percent_of_the_mean_size": 11.8, "mean_absolute_difference_in_changes_between_members_as_percent_of_their_mean_size": 30.6}, "HSE06 against r²SCAN": {"on_each_member's_sign": {"agree": 7, "disagree": 0}, "on_each_pair's_order": {"agree": 13, "disagree": 0, "too_close_to_tell": 8}, "mean_difference": -0.0343, "mean_absolute_difference_as_percent_of_the_mean_size": 18.9, "mean_absolute_difference_in_changes_between_members_as_percent_of_their_mean_size": 30.6}}}, {"quantity": "the binding energy of O 1s less Zn 2p's, less the same in crystalline ZnO, in eV", "methods_and_checks": ["Plane-wave PAW DFT in VASP 6.6.1, with the potentials In_d, Ga_d_GW, Zn, O and H, at 450 eV, in a periodic amorphous cell of about 72 metal atoms, made self-consistent at the one k-point (¼, ¼, ¼). Each run begins with a rough one in PBEsol, which in a charged cell gives a BRMIX warning, as it starts from neutral atoms. Every run is a single point at a structure that r²SCAN relaxed in our DFT code, in a cell that a learned potential had quenched. r²SCAN and LAK are meta-GGAs, and HSE06 is a screened hybrid. A shift is a core electron's binding energy, as XPS sees it, less its element's mean in the perfect cell. An initial-state shift has no hole, and is that of the depth of r²SCAN's 1s level, for the metals too. A shift with the hole comes from the cost in total energy of taking an electron from one atom's O 1s, In 3d, Ga 2p or Zn 2p shell and out of the cell, while the valence electrons relax, without spin, and the atoms and the other core electrons are held. That cost less the 1s level's depth is set against its mean over eight O, or two atoms of that metal, drawn at random from the perfect cell, and the difference is added to the initial-state shift. So a cell's drawn atoms of one element have the same mean shift in every method, and the methods' agreement on the metals is partly by construction. The crystals were relaxed in r²SCAN in VASP, and then run likewise. In, Ga and Zn count as bonded to O within 2.65, 2.35 and 2.5 Å, and to H within 2.45, 2.2 and 2.25, and H to O within 1.3. An initial-state shift can have the wrong sign beside a defect: in our first 450 or so defects, r²SCAN's hole added 0.4 to 1.0 eV at a hydroxyl, and took 0.3 to 1.0 eV from a metal with trapped electrons, 0.2 ± 0.1 from a hydride's metal and 0.1 ± 0.2 from an O beside a vacancy. Beside a charged defect that was alone, with no free carriers, the shifts would be roughly 0.2 eV higher for each positive charge and lower for each negative one, which can be 100% of them, and that isn't added. The few drawn atoms leave the zero of the shifts with a hole unsure by about 0.04 eV, or 8% of a shift of 0.5 eV. In five defects' cells, a cutoff of 600 eV or four k-points moved r²SCAN's shifts by at most 0.01 eV, or 2% of their mean size. Between gases, such shifts were within about 5% of those of PySCF with all electrons, though each metal had only two or three gases. No larger cell was tried, and no second code has repeated a film. Against hydroxyls' measured O 1s shifts in eight crystalline hydroxides and oxyhydroxides, r²SCAN's were 14% (0.16 eV) off on average, mostly too small, which passes our bar of 25%. LAK's and HSE06's were 12% off. In amorphous InGaZnO₄, ZnGa₂O₄ and ZnAl₂O₄, seven separations of O 1s from a metal's line, less the same in that metal's own oxide, were 92% (0.23 eV) off in r²SCAN, which misses that bar, though the sources themselves scatter by 0.1 to 0.3 eV. The shifts of metal–metal bonds in GaSe and InSe had the right sign and were 33% too small, but are too few for a test. No shift at a vacancy or a hydride was checked."], "members": [{"member": "cell 1", "r²SCAN": -0.13, "LAK": -0.11, "HSE06": -0.12}, {"member": "cell 2", "r²SCAN": -0.33, "LAK": -0.32, "HSE06": -0.35}, {"member": "cell 3", "r²SCAN": -0.3, "LAK": -0.25, "HSE06": -0.26}, {"member": "cell 4", "r²SCAN": -0.28, "LAK": -0.28, "HSE06": -0.28}, {"member": "cell 5", "r²SCAN": -0.25, "LAK": -0.24, "HSE06": -0.23}, {"member": "cell 6", "r²SCAN": -0.42, "LAK": -0.4, "HSE06": -0.41}, {"member": "cell 7", "r²SCAN": -0.37, "LAK": -0.39, "HSE06": -0.37}], "agreement": {"margin": 0.05, "all methods": {"on_each_member's_sign": {"agree": 7, "disagree": 0}, "on_each_pair's_order": {"agree": 14, "disagree": 0, "too_close_to_tell": 7}}, "LAK against r²SCAN": {"on_each_member's_sign": {"agree": 7, "disagree": 0}, "on_each_pair's_order": {"agree": 14, "disagree": 0, "too_close_to_tell": 7}, "mean_difference": 0.0129, "mean_absolute_difference_as_percent_of_the_mean_size": 6.2, "mean_absolute_difference_in_changes_between_members_as_percent_of_their_mean_size": 22.4}, "HSE06 against r²SCAN": {"on_each_member's_sign": {"agree": 7, "disagree": 0}, "on_each_pair's_order": {"agree": 14, "disagree": 0, "too_close_to_tell": 7}, "mean_difference": 0.00857, "mean_absolute_difference_as_percent_of_the_mean_size": 4.8, "mean_absolute_difference_in_changes_between_members_as_percent_of_their_mean_size": 19.8}}}, {"quantity": "the Ga 2p shift of an atom drawn at random, with the hole, in eV", "methods_and_checks": ["Plane-wave PAW DFT in VASP 6.6.1, with the potentials In_d, Ga_d_GW, Zn, O and H, at 450 eV, in a periodic amorphous cell of about 72 metal atoms, made self-consistent at the one k-point (¼, ¼, ¼). Each run begins with a rough one in PBEsol, which in a charged cell gives a BRMIX warning, as it starts from neutral atoms. Every run is a single point at a structure that r²SCAN relaxed in our DFT code, in a cell that a learned potential had quenched. r²SCAN and LAK are meta-GGAs, and HSE06 is a screened hybrid. A shift is a core electron's binding energy, as XPS sees it, less its element's mean in the perfect cell. An initial-state shift has no hole, and is that of the depth of r²SCAN's 1s level, for the metals too. A shift with the hole comes from the cost in total energy of taking an electron from one atom's O 1s, In 3d, Ga 2p or Zn 2p shell and out of the cell, while the valence electrons relax, without spin, and the atoms and the other core electrons are held. That cost less the 1s level's depth is set against its mean over eight O, or two atoms of that metal, drawn at random from the perfect cell, and the difference is added to the initial-state shift. So a cell's drawn atoms of one element have the same mean shift in every method, and the methods' agreement on the metals is partly by construction. The crystals were relaxed in r²SCAN in VASP, and then run likewise. In, Ga and Zn count as bonded to O within 2.65, 2.35 and 2.5 Å, and to H within 2.45, 2.2 and 2.25, and H to O within 1.3. An initial-state shift can have the wrong sign beside a defect: in our first 450 or so defects, r²SCAN's hole added 0.4 to 1.0 eV at a hydroxyl, and took 0.3 to 1.0 eV from a metal with trapped electrons, 0.2 ± 0.1 from a hydride's metal and 0.1 ± 0.2 from an O beside a vacancy. Beside a charged defect that was alone, with no free carriers, the shifts would be roughly 0.2 eV higher for each positive charge and lower for each negative one, which can be 100% of them, and that isn't added. The few drawn atoms leave the zero of the shifts with a hole unsure by about 0.04 eV, or 8% of a shift of 0.5 eV. In five defects' cells, a cutoff of 600 eV or four k-points moved r²SCAN's shifts by at most 0.01 eV, or 2% of their mean size. Between gases, such shifts were within about 5% of those of PySCF with all electrons, though each metal had only two or three gases. No larger cell was tried, and no second code has repeated a film. Against hydroxyls' measured O 1s shifts in eight crystalline hydroxides and oxyhydroxides, r²SCAN's were 14% (0.16 eV) off on average, mostly too small, which passes our bar of 25%. LAK's and HSE06's were 12% off. In amorphous InGaZnO₄, ZnGa₂O₄ and ZnAl₂O₄, seven separations of O 1s from a metal's line, less the same in that metal's own oxide, were 92% (0.23 eV) off in r²SCAN, which misses that bar, though the sources themselves scatter by 0.1 to 0.3 eV. The shifts of metal–metal bonds in GaSe and InSe had the right sign and were 33% too small, but are too few for a test. No shift at a vacancy or a hydride was checked."], "members": [{"member": "cell 1, Ga 1 (4 O)", "r²SCAN": 0.09, "LAK": 0.1, "HSE06": 0.11}, {"member": "cell 1, Ga 11 (4 O)", "r²SCAN": -0.29, "LAK": -0.3, "HSE06": -0.31}, {"member": "cell 2, Ga 1 (4 O)", "r²SCAN": 0.08, "LAK": 0.09, "HSE06": 0.1}, {"member": "cell 2, Ga 3 (4 O)", "r²SCAN": -0.19, "LAK": -0.19, "HSE06": -0.2}, {"member": "cell 3, Ga 4 (4 O)", "r²SCAN": 0.21, "LAK": 0.18, "HSE06": 0.21}, {"member": "cell 3, Ga 8 (5 O)", "r²SCAN": 0.11, "LAK": 0.14, "HSE06": 0.11}, {"member": "cell 4, Ga 5 (4 O)", "r²SCAN": 0.16, "LAK": 0.18, "HSE06": 0.17}, {"member": "cell 4, Ga 7 (4 O)", "r²SCAN": -0.01, "LAK": -0.03, "HSE06": -0.02}, {"member": "cell 5, Ga 1 (4 O)", "r²SCAN": 0.04, "LAK": 0.04, "HSE06": 0.02}, {"member": "cell 5, Ga 8 (4 O)", "r²SCAN": 0.16, "LAK": 0.15, "HSE06": 0.17}, {"member": "cell 6, Ga 0 (4 O)", "r²SCAN": 0.08, "LAK": 0.08, "HSE06": 0.08}, {"member": "cell 6, Ga 9 (4 O)", "r²SCAN": -0.14, "LAK": -0.15, "HSE06": -0.15}, {"member": "cell 7, Ga 2 (4 O)", "r²SCAN": 0.19, "LAK": 0.16, "HSE06": 0.2}, {"member": "cell 7, Ga 8 (5 O)", "r²SCAN": 0.19, "LAK": 0.21, "HSE06": 0.18}], "agreement": {"margin": 0.05, "all methods": {"on_each_member's_sign": {"agree": 12, "disagree": 0, "too_close_to_tell": 2}, "on_each_pair's_order": {"agree": 65, "disagree": 0, "too_close_to_tell": 26}}, "LAK against r²SCAN": {"on_each_member's_sign": {"agree": 12, "disagree": 0, "too_close_to_tell": 2}, "on_each_pair's_order": {"agree": 65, "disagree": 0, "too_close_to_tell": 26}, "mean_difference": -0.00143, "mean_absolute_difference_as_percent_of_the_mean_size": 10.3, "mean_absolute_difference_in_changes_between_members_as_percent_of_their_mean_size": 12.6}, "HSE06 against r²SCAN": {"on_each_member's_sign": {"agree": 12, "disagree": 0, "too_close_to_tell": 2}, "on_each_pair's_order": {"agree": 68, "disagree": 0, "too_close_to_tell": 23}, "mean_difference": -0.000714, "mean_absolute_difference_as_percent_of_the_mean_size": 7.7, "mean_absolute_difference_in_changes_between_members_as_percent_of_their_mean_size": 9.1}}}, {"quantity": "the O 1s shift of an atom drawn at random, with the hole, in eV", "methods_and_checks": ["Plane-wave PAW DFT in VASP 6.6.1, with the potentials In_d, Ga_d_GW, Zn, O and H, at 450 eV, in a periodic amorphous cell of about 72 metal atoms, made self-consistent at the one k-point (¼, ¼, ¼). Each run begins with a rough one in PBEsol, which in a charged cell gives a BRMIX warning, as it starts from neutral atoms. Every run is a single point at a structure that r²SCAN relaxed in our DFT code, in a cell that a learned potential had quenched. r²SCAN and LAK are meta-GGAs, and HSE06 is a screened hybrid. A shift is a core electron's binding energy, as XPS sees it, less its element's mean in the perfect cell. An initial-state shift has no hole, and is that of the depth of r²SCAN's 1s level, for the metals too. A shift with the hole comes from the cost in total energy of taking an electron from one atom's O 1s, In 3d, Ga 2p or Zn 2p shell and out of the cell, while the valence electrons relax, without spin, and the atoms and the other core electrons are held. That cost less the 1s level's depth is set against its mean over eight O, or two atoms of that metal, drawn at random from the perfect cell, and the difference is added to the initial-state shift. So a cell's drawn atoms of one element have the same mean shift in every method, and the methods' agreement on the metals is partly by construction. The crystals were relaxed in r²SCAN in VASP, and then run likewise. In, Ga and Zn count as bonded to O within 2.65, 2.35 and 2.5 Å, and to H within 2.45, 2.2 and 2.25, and H to O within 1.3. An initial-state shift can have the wrong sign beside a defect: in our first 450 or so defects, r²SCAN's hole added 0.4 to 1.0 eV at a hydroxyl, and took 0.3 to 1.0 eV from a metal with trapped electrons, 0.2 ± 0.1 from a hydride's metal and 0.1 ± 0.2 from an O beside a vacancy. Beside a charged defect that was alone, with no free carriers, the shifts would be roughly 0.2 eV higher for each positive charge and lower for each negative one, which can be 100% of them, and that isn't added. The few drawn atoms leave the zero of the shifts with a hole unsure by about 0.04 eV, or 8% of a shift of 0.5 eV. In five defects' cells, a cutoff of 600 eV or four k-points moved r²SCAN's shifts by at most 0.01 eV, or 2% of their mean size. Between gases, such shifts were within about 5% of those of PySCF with all electrons, though each metal had only two or three gases. No larger cell was tried, and no second code has repeated a film. Against hydroxyls' measured O 1s shifts in eight crystalline hydroxides and oxyhydroxides, r²SCAN's were 14% (0.16 eV) off on average, mostly too small, which passes our bar of 25%. LAK's and HSE06's were 12% off. In amorphous InGaZnO₄, ZnGa₂O₄ and ZnAl₂O₄, seven separations of O 1s from a metal's line, less the same in that metal's own oxide, were 92% (0.23 eV) off in r²SCAN, which misses that bar, though the sources themselves scatter by 0.1 to 0.3 eV. The shifts of metal–metal bonds in GaSe and InSe had the right sign and were 33% too small, but are too few for a test. No shift at a vacancy or a hydride was checked."], "members": [{"member": "cell 1, O 114 (GaZn3)", "r²SCAN": 0.28, "LAK": 0.28, "HSE06": 0.28}, {"member": "cell 1, O 121 (GaZn3)", "r²SCAN": 0.3, "LAK": 0.31, "HSE06": 0.3}, {"member": "cell 1, O 123 (GaZn3)", "r²SCAN": 0.13, "LAK": 0.12, "HSE06": 0.13}, {"member": "cell 1, O 126 (GaZn3)", "r²SCAN": -0.01, "LAK": -0.02, "HSE06": -0.01}, {"member": "cell 1, O 130 (GaZn3)", "r²SCAN": -0.27, "LAK": -0.29, "HSE06": -0.31}, {"member": "cell 1, O 75 (Ga2Zn)", "r²SCAN": 0.46, "LAK": 0.49, "HSE06": 0.49}, {"member": "cell 1, O 86 (Ga2Zn)", "r²SCAN": 0.49, "LAK": 0.51, "HSE06": 0.52}, {"member": "cell 1, O 92 (GaZn3)", "r²SCAN": -0.16, "LAK": -0.19, "HSE06": -0.18}, {"member": "cell 2, O 112 (Zn4)", "r²SCAN": -0.2, "LAK": -0.19, "HSE06": -0.21}, {"member": "cell 2, O 117 (Zn4)", "r²SCAN": -0.26, "LAK": -0.28, "HSE06": -0.32}, {"member": "cell 2, O 124 (Zn4)", "r²SCAN": 0.3, "LAK": 0.3, "HSE06": 0.32}, {"member": "cell 2, O 137 (GaZn2)", "r²SCAN": -0.05, "LAK": -0.03, "HSE06": -0.04}, {"member": "cell 2, O 148 (Zn4)", "r²SCAN": 0.47, "LAK": 0.46, "HSE06": 0.49}, {"member": "cell 2, O 72 (GaZn2)", "r²SCAN": -0.11, "LAK": -0.1, "HSE06": -0.12}, {"member": "cell 2, O 75 (GaZn3)", "r²SCAN": 0.12, "LAK": 0.12, "HSE06": 0.12}, {"member": "cell 2, O 91 (GaZn3)", "r²SCAN": 0.69, "LAK": 0.68, "HSE06": 0.71}, {"member": "cell 3, O 119 (GaZn2)", "r²SCAN": -0.35, "LAK": -0.35, "HSE06": -0.38}, {"member": "cell 3, O 124 (GaZn3)", "r²SCAN": 0.13, "LAK": 0.11, "HSE06": 0.12}, {"member": "cell 3, O 135 (GaZn3)", "r²SCAN": 0.16, "LAK": 0.15, "HSE06": 0.16}, {"member": "cell 3, O 137 (GaZn3)", "r²SCAN": 0.57, "LAK": 0.59, "HSE06": 0.62}, {"member": "cell 3, O 76 (GaZn3)", "r²SCAN": 0.58, "LAK": 0.6, "HSE06": 0.62}, {"member": "cell 3, O 79 (GaZn3)", "r²SCAN": 0.24, "LAK": 0.23, "HSE06": 0.23}, {"member": "cell 3, O 85 (GaZn2)", "r²SCAN": -0.14, "LAK": -0.14, "HSE06": -0.17}, {"member": "cell 3, O 86 (Zn4)", "r²SCAN": -0.14, "LAK": -0.14, "HSE06": -0.15}, {"member": "cell 4, O 109 (GaZn2)", "r²SCAN": -0.01, "LAK": 0.01, "HSE06": -0.01}, {"member": "cell 4, O 113 (GaZn3)", "r²SCAN": 0.37, "LAK": 0.38, "HSE06": 0.4}, {"member": "cell 4, O 121 (Zn4)", "r²SCAN": -0.06, "LAK": -0.05, "HSE06": -0.07}, {"member": "cell 4, O 126 (GaZn2)", "r²SCAN": 0.05, "LAK": 0.07, "HSE06": 0.05}, {"member": "cell 4, O 138 (Zn4)", "r²SCAN": -0.05, "LAK": -0.07, "HSE06": -0.08}, {"member": "cell 4, O 142 (Zn4)", "r²SCAN": 0.12, "LAK": 0.12, "HSE06": 0.12}, {"member": "cell 4, O 145 (Zn4)", "r²SCAN": 0.31, "LAK": 0.28, "HSE06": 0.32}, {"member": "cell 4, O 83 (Zn4)", "r²SCAN": 0.17, "LAK": 0.17, "HSE06": 0.18}, {"member": "cell 5, O 120 (Ga2Zn)", "r²SCAN": 0.31, "LAK": 0.35, "HSE06": 0.33}, {"member": "cell 5, O 143 (Zn4)", "r²SCAN": -0.13, "LAK": -0.14, "HSE06": -0.16}, {"member": "cell 5, O 146 (GaZn3)", "r²SCAN": 0.41, "LAK": 0.41, "HSE06": 0.42}, {"member": "cell 5, O 149 (GaZn3)", "r²SCAN": 0.42, "LAK": 0.43, "HSE06": 0.43}, {"member": "cell 5, O 86 (Zn4)", "r²SCAN": -0.47, "LAK": -0.51, "HSE06": -0.51}, {"member": "cell 5, O 93 (GaZn3)", "r²SCAN": 0.36, "LAK": 0.35, "HSE06": 0.36}, {"member": "cell 5, O 94 (Zn4)", "r²SCAN": -0.19, "LAK": -0.2, "HSE06": -0.2}, {"member": "cell 5, O 96 (GaZn3)", "r²SCAN": 0.12, "LAK": 0.14, "HSE06": 0.15}, {"member": "cell 6, O 118 (Ga2Zn2)", "r²SCAN": 0.91, "LAK": 0.92, "HSE06": 0.98}, {"member": "cell 6, O 119 (Zn4)", "r²SCAN": 0.15, "LAK": 0.14, "HSE06": 0.13}, {"member": "cell 6, O 122 (GaZn3)", "r²SCAN": -0.03, "LAK": -0.02, "HSE06": -0.04}, {"member": "cell 6, O 74 (Zn4)", "r²SCAN": 0.4, "LAK": 0.39, "HSE06": 0.4}, {"member": "cell 6, O 89 (Zn4)", "r²SCAN": -0.07, "LAK": -0.08, "HSE06": -0.09}, {"member": "cell 6, O 90 (GaZn3)", "r²SCAN": 0.07, "LAK": 0.08, "HSE06": 0.07}, {"member": "cell 6, O 95 (Zn4)", "r²SCAN": 0.05, "LAK": 0.05, "HSE06": 0.04}, {"member": "cell 6, O 97 (Zn4)", "r²SCAN": 0.43, "LAK": 0.44, "HSE06": 0.45}, {"member": "cell 7, O 110 (GaZn3)", "r²SCAN": 0.63, "LAK": 0.64, "HSE06": 0.65}, {"member": "cell 7, O 127 (Zn4)", "r²SCAN": 0.12, "LAK": 0.12, "HSE06": 0.13}, {"member": "cell 7, O 128 (Zn4)", "r²SCAN": -0.01, "LAK": -0.02, "HSE06": -0.03}, {"member": "cell 7, O 72 (Zn4)", "r²SCAN": -0.43, "LAK": -0.45, "HSE06": -0.44}, {"member": "cell 7, O 75 (Zn4)", "r²SCAN": -0.54, "LAK": -0.53, "HSE06": -0.56}, {"member": "cell 7, O 79 (Zn4)", "r²SCAN": -0.34, "LAK": -0.33, "HSE06": -0.32}, {"member": "cell 7, O 81 (GaZn3)", "r²SCAN": -0.06, "LAK": -0.06, "HSE06": -0.05}, {"member": "cell 7, O 89 (Zn4)", "r²SCAN": 0.03, "LAK": 0.03, "HSE06": 0.02}], "agreement": {"margin": 0.05, "all methods": {"on_each_member's_sign": {"agree": 45, "disagree": 0, "too_close_to_tell": 11}, "on_each_pair's_order": {"agree": 1374, "disagree": 0, "too_close_to_tell": 166}}, "LAK against r²SCAN": {"on_each_member's_sign": {"agree": 46, "disagree": 0, "too_close_to_tell": 10}, "on_each_pair's_order": {"agree": 1378, "disagree": 0, "too_close_to_tell": 162}, "mean_difference": 0.000179, "mean_absolute_difference_as_percent_of_the_mean_size": 4.6, "mean_absolute_difference_in_changes_between_members_as_percent_of_their_mean_size": 4.9}, "HSE06 against r²SCAN": {"on_each_member's_sign": {"agree": 46, "disagree": 0, "too_close_to_tell": 10}, "on_each_pair's_order": {"agree": 1388, "disagree": 0, "too_close_to_tell": 152}, "mean_difference": 0.000357, "mean_absolute_difference_as_percent_of_the_mean_size": 6.7, "mean_absolute_difference_in_changes_between_members_as_percent_of_their_mean_size": 7.3}}}, {"quantity": "the Zn 2p shift of an atom drawn at random, with the hole, in eV", "methods_and_checks": ["Plane-wave PAW DFT in VASP 6.6.1, with the potentials In_d, Ga_d_GW, Zn, O and H, at 450 eV, in a periodic amorphous cell of about 72 metal atoms, made self-consistent at the one k-point (¼, ¼, ¼). Each run begins with a rough one in PBEsol, which in a charged cell gives a BRMIX warning, as it starts from neutral atoms. Every run is a single point at a structure that r²SCAN relaxed in our DFT code, in a cell that a learned potential had quenched. r²SCAN and LAK are meta-GGAs, and HSE06 is a screened hybrid. A shift is a core electron's binding energy, as XPS sees it, less its element's mean in the perfect cell. An initial-state shift has no hole, and is that of the depth of r²SCAN's 1s level, for the metals too. A shift with the hole comes from the cost in total energy of taking an electron from one atom's O 1s, In 3d, Ga 2p or Zn 2p shell and out of the cell, while the valence electrons relax, without spin, and the atoms and the other core electrons are held. That cost less the 1s level's depth is set against its mean over eight O, or two atoms of that metal, drawn at random from the perfect cell, and the difference is added to the initial-state shift. So a cell's drawn atoms of one element have the same mean shift in every method, and the methods' agreement on the metals is partly by construction. The crystals were relaxed in r²SCAN in VASP, and then run likewise. In, Ga and Zn count as bonded to O within 2.65, 2.35 and 2.5 Å, and to H within 2.45, 2.2 and 2.25, and H to O within 1.3. An initial-state shift can have the wrong sign beside a defect: in our first 450 or so defects, r²SCAN's hole added 0.4 to 1.0 eV at a hydroxyl, and took 0.3 to 1.0 eV from a metal with trapped electrons, 0.2 ± 0.1 from a hydride's metal and 0.1 ± 0.2 from an O beside a vacancy. Beside a charged defect that was alone, with no free carriers, the shifts would be roughly 0.2 eV higher for each positive charge and lower for each negative one, which can be 100% of them, and that isn't added. The few drawn atoms leave the zero of the shifts with a hole unsure by about 0.04 eV, or 8% of a shift of 0.5 eV. In five defects' cells, a cutoff of 600 eV or four k-points moved r²SCAN's shifts by at most 0.01 eV, or 2% of their mean size. Between gases, such shifts were within about 5% of those of PySCF with all electrons, though each metal had only two or three gases. No larger cell was tried, and no second code has repeated a film. Against hydroxyls' measured O 1s shifts in eight crystalline hydroxides and oxyhydroxides, r²SCAN's were 14% (0.16 eV) off on average, mostly too small, which passes our bar of 25%. LAK's and HSE06's were 12% off. In amorphous InGaZnO₄, ZnGa₂O₄ and ZnAl₂O₄, seven separations of O 1s from a metal's line, less the same in that metal's own oxide, were 92% (0.23 eV) off in r²SCAN, which misses that bar, though the sources themselves scatter by 0.1 to 0.3 eV. The shifts of metal–metal bonds in GaSe and InSe had the right sign and were 33% too small, but are too few for a test. No shift at a vacancy or a hydride was checked."], "members": [{"member": "cell 1, Zn 16 (3 O)", "r²SCAN": 0.88, "LAK": 0.91, "HSE06": 0.89}, {"member": "cell 1, Zn 55 (4 O)", "r²SCAN": -0.09, "LAK": -0.13, "HSE06": -0.11}, {"member": "cell 2, Zn 22 (5 O)", "r²SCAN": -0.06, "LAK": -0.03, "HSE06": -0.1}, {"member": "cell 2, Zn 27 (3 O)", "r²SCAN": 0.44, "LAK": 0.41, "HSE06": 0.48}, {"member": "cell 3, Zn 13 (4 O)", "r²SCAN": -0.69, "LAK": -0.7, "HSE06": -0.7}, {"member": "cell 3, Zn 37 (4 O)", "r²SCAN": -0.31, "LAK": -0.29, "HSE06": -0.29}, {"member": "cell 4, Zn 54 (3 O)", "r²SCAN": 0.62, "LAK": 0.65, "HSE06": 0.63}, {"member": "cell 4, Zn 55 (4 O)", "r²SCAN": -0.04, "LAK": -0.07, "HSE06": -0.05}, {"member": "cell 5, Zn 13 (4 O)", "r²SCAN": 0.14, "LAK": 0.15, "HSE06": 0.14}, {"member": "cell 5, Zn 68 (4 O)", "r²SCAN": -0.2, "LAK": -0.22, "HSE06": -0.2}, {"member": "cell 6, Zn 31 (4 O)", "r²SCAN": -0.16, "LAK": -0.16, "HSE06": -0.17}, {"member": "cell 6, Zn 53 (4 O)", "r²SCAN": 0.15, "LAK": 0.15, "HSE06": 0.15}, {"member": "cell 7, Zn 19 (4 O)", "r²SCAN": 0.06, "LAK": 0.07, "HSE06": 0.04}, {"member": "cell 7, Zn 68 (4 O)", "r²SCAN": 0.16, "LAK": 0.16, "HSE06": 0.18}], "agreement": {"margin": 0.05, "all methods": {"on_each_member's_sign": {"agree": 11, "disagree": 0, "too_close_to_tell": 3}, "on_each_pair's_order": {"agree": 83, "disagree": 0, "too_close_to_tell": 8}}, "LAK against r²SCAN": {"on_each_member's_sign": {"agree": 12, "disagree": 0, "too_close_to_tell": 2}, "on_each_pair's_order": {"agree": 83, "disagree": 0, "too_close_to_tell": 8}, "mean_difference": 0.0, "mean_absolute_difference_as_percent_of_the_mean_size": 6.5, "mean_absolute_difference_in_changes_between_members_as_percent_of_their_mean_size": 6.2}, "HSE06 against r²SCAN": {"on_each_member's_sign": {"agree": 12, "disagree": 0, "too_close_to_tell": 2}, "on_each_pair's_order": {"agree": 84, "disagree": 0, "too_close_to_tell": 7}, "mean_difference": -0.000714, "mean_absolute_difference_as_percent_of_the_mean_size": 5.3, "mean_absolute_difference_in_changes_between_members_as_percent_of_their_mean_size": 5.2}}}]}